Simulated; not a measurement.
{"formula": "Mn2Au", "space_group": "I4/mmm", "property": "Bader charges", "method": {"name": "r²SCAN, with Bader's analysis of the density", "program": "our DFT code", "known_error": "In our tests on over 100 crystals, our DFT code's and VASP's mean charges of an element differed by 0.01 e in the median, and by about 0.3 e at most, in perchlorates, where our DFT code's match a calculation with all the electrons."}, "notes": ["A Bader charge is not an oxidation state: in a salt it's usually smaller, and in an alloy it also counts how the atoms share the space.", "Our own script averages the atoms' charges, and gives any maximum of the density on a bond between two like atoms of a non-metal or metalloid to those atoms.", "Electrons between the atoms, as in an electride, count as an atom's unless the density has a maximum there.", "The values leave out spin–orbit coupling.", "The remaining notes are on the crystal's structure and ground state.", "r²SCAN can give a metal moments that are too large, or that the real one lacks, and can choose the wrong order.", "r²SCAN's large moments on Mn made several metals' volumes over 5% too large in our tests."], "values": {"mean_charges_e": {"Mn": 0.61, "Au": -1.23}, "mean_basin_volumes_Å3": {"Mn": 12.5, "Au": 21.9}}, "structure": {"cell": {"a": 3.324, "c": 8.479}, "sites": [["Mn", "4e", 0, 0, 0.3316], ["Au", "2a", 0, 0, 0]], "relaxed_in": "r²SCAN", "starting_structure": "a measured one from the Crystallography Open Database"}, "ground_state": {"method": "r²SCAN", "program": "our DFT code", "energy_above_hull_meV_per_atom": 0, "magnetic_order": "antiferromagnetic"}, "run_times": {"this_property": ["Our DFT code, r²SCAN single point with Bader charges (3 atoms, 4,608 k-points, spin-polarised): 27 s on 4 vCPUs (AMD EPYC)."]}}